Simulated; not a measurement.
{"formula": "La3Mg2Sb3O14", "space_group": "R-3m", "property": "surface energy and band edges", "of": {"face": "(1 0 -1 4)", "terminations": ["2 O, with LaMg2Sb at 0.34 Å beneath it as cut", "2 O, with O at 1.19 Å beneath it as cut"]}, "method": {"name": "r²SCAN on a slab", "program": "dft"}, "notes": ["The cut parts a slightly buckled plane of atoms, and a face that ends in the whole plane can have very different values.", "The cut breaks 10.2 La–O (2.38 to 2.63 Å), 6.4 Sb–O (1.94 to 2.01 Å) and 2.5 Mg–O (1.97 to 2.12 Å) bonds per nm², besides 3.8 Mg–O (2.63 Å) contacts, for the two new faces together.", "The slab's two sides differ, so its energy and stress are their means, and any pair of numbers is in the order of the terminations.", "The slab is bare and stoichiometric. A learned potential (PET-OMat) chose its cut.", "The values leave out spin–orbit coupling.", "The remaining notes are on the crystal's structure and ground state.", "The gap in r²SCAN is typically 20 to 30% too narrow, by our tests."], "caution": "Some of these results are doubtful; see the notes after them.", "values": {"mean_surface_energy_J_per_m2": null, "ionisation_energy_eV": null, "electron_affinity_eV": null}, "structure": {"cell": {"a": 7.497, "c": 17.744}, "sites": [["La", "9d", 0.5, 0, 0.5], ["Mg", "3a", 0, 0, 0], ["Mg", "3b", 0, 0, 0.5], ["Sb", "9e", 0.5, 0, 0], ["O", "6c", 0, 0, 0.111], ["O", "18h", 0.1327, 0.8673, 0.687], ["O", "18h", 0.1422, 0.8578, 0.4413]], "relaxed_in": "r²SCAN", "starting_structure": "a calculated one from the Open Quantum Materials Database", "slab": {"atoms": 110, "thickness_A": 18.3, "surface_cell": {"a": 7.5, "b": 10.48, "gamma": 90.0}}}, "ground_state": {"method": "r²SCAN", "program": "dft", "energy_above_hull_meV_per_atom": 7, "magnetic_order": "none"}, "notes_on_the_results": {"notes": ["As cut, the slab has an electric field inside, from a polar cut or from charge that passes between its sides, and it wasn't relaxed. Another termination of this face needn't have one. Such a field tilts a slab's levels, and makes its energy depend on its thickness. So its figures are unreliable, and none is given as a value.", "The remaining notes are on the crystal's structure and ground state.", "The crystal lies 7 meV per atom above another structure of this formula, one from our own calculations in space group Cm."], "on_the_method": {"known_error": "None applies, since it gives no value."}}, "run_times": {"this_property": ["The learned potential PET-OMat, first guess at the structure, which DFT may not use (22 atoms): 9 s on 4 vCPUs (AMD EPYC).", "The learned potential PET-OMat, screening and relaxations of candidate slabs, 6 runs (at most 128 atoms): from 2.3 min (1 face) to 18 min (12 faces) on 16 vCPUs (AMD EPYC), summing to 39 min.", "r²SCAN single point, 28 runs: from 7 s (44 atoms, 24 k-points) to 19 min (176 atoms, 32 k-points, cell with vacuum) on 16 vCPUs, summing to 2.4 h.", "r²SCAN single point, 4 runs (22 atoms): from 34 s (42 k-points) to 57 s (60 k-points) on 4 vCPUs (Intel Xeon), summing to 2.7 min.", "r²SCAN single point, 2 runs (176 atoms, 30 k-points, cell with vacuum): 5.0 to 11 min each on 32 vCPUs.", "r²SCAN relaxation in a fixed cell, 3 runs (cell with vacuum): from 3.5 min (110 atoms, 3 k-points, 18 steps) to 11 min (176 atoms, 15 k-points, 8 steps) on 16 vCPUs, summing to 18 min.", "r²SCAN single point with band energies (22 atoms, 3×3×3 k-mesh, bands at 1 k-point): 15 s on 4 vCPUs (Intel Xeon).", "HSE06 single point with band energies (22 atoms, 3×3×3 k-mesh, bands at 1 k-point): 19 s on 16 vCPUs (AMD EPYC).", "Together these used 62 vCPU-hours.", "These runs were for 10 cuts of its faces together."]}}